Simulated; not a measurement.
{"formula": "SiC", "space_group": "F-43m", "property": "point defect", "of": {"defect": "Cu on C's site"}, "method": {"name": "r²SCAN supercell at one k-point, searched from several starting structures in PBEsol, corrected for its size, and set against HSE06's band edges, with the energies of the states that are stable or nearly so from a larger supercell of 144 atoms", "program": "VASP 6.6.1, with our DFT code for the band edges and the permittivity, and pydefect 0.10.1 for the correction", "known_error": "Twenty-nine levels of Ti to Cu, nearly all in tetrahedral semiconductors, were 0.2 eV from measured ones on average, but both in gaps of over 3.5 eV were 0.8 too high; formation energies were 0.5 eV off for Schottky and Frenkel pairs, nearly all in halides, and a like calculation of neutral oxygen vacancies was 0.8 eV off; those tests had no larger supercell. This method failed a later check on 3d metals on a host atom's site, though it would have passed without the cases in Ge. It missed 8 of 35 measured levels, and we allowed at most a fifth. With each missed one put at a band edge, it was off by 19% of the gap on average, and a guess of mid-gap by 23%. That leaves out 10 more, which it hadn't been run for. Of the 19 in hosts other than Ge it missed 1, and was off by 10%, against that guess's 24%."}, "notes": ["The remaining notes are on the crystal's structure and ground state.", "The gap in r²SCAN is typically 20 to 30% too narrow, by our tests."], "caution": "Some of these results are doubtful; see the notes after them.", "structure": {"cell": {"a": 4.356}, "sites": [["Si", "4a", 0, 0, 0], ["C", "4c", 0.25, 0.25, 0.25]], "relaxed_in": "r²SCAN", "starting_structure": "a measured one from the Crystallography Open Database"}, "values": {"host_band_gap_eV": 2.23, "stable_charges": [3, 2, 1, 0], "further_charges_may_be_stable": true, "transition_levels": [{"charges": "+3/+2", "above_valence_band_eV": 1.03, "below_conduction_band_eV": 1.2}, {"charges": "+2/+1", "above_valence_band_eV": 1.45, "below_conduction_band_eV": 0.78}, {"charges": "+1/0", "above_valence_band_eV": 1.83, "below_conduction_band_eV": 0.4}], "formation_energy_with_fermi_level_at_valence_band_top_eV": {"+3": 1.77, "+2": 2.8, "+1": 4.25, "0": 6.08, "-1": 8.73}, "formation_energy_with_fermi_level_in_mid_gap_eV": 5.03, "growth_for_these_energies": {"favours_the_defect": "most", "chemical_potentials_from_elements_at_0_K_eV": {"Cu": -0.1, "C": -0.6}, "in_equilibrium_with": ["elemental Si", "solid Cu₄Si from our own calculations"]}, "unpaired_electrons": {"+3": 0, "+2": 1, "+1": null, "0": null}, "capture_of_a_carrier": {"charge_before": 3, "captures": "electron", "zero_phonon_line_eV": 1.2, "relaxation_energy_eV": 0.74, "mean_phonon_energy_meV": 28, "huang_rhys_factor": null, "classical_barrier_to_nonradiative_capture_eV": 0.07, "emission_peak_if_radiative_eV": null, "emission_width_at_300_K_eV": null}}, "ground_state": {"method": "r²SCAN", "program": "our DFT code", "energy_above_hull_meV_per_atom": 0, "magnetic_order": "none"}, "notes_on_the_results": {"notes": ["Charges from +3 to −3 were calculated, in a supercell of 72 atoms whose images lie 9.7 Å apart. There, at one mean-value k-point, away from Γ, VASP relaxed 26 defect structures with PBEsol, and then, with r²SCAN, the best at each charge that the defect held. A relaxation stops, often at its first step in the second functional, once it is predicted to gain under 4 meV more in the first or 8 meV in the second, and that gain is counted. One that runs out of steps may have up to 50 meV left. The size correction (after Kumagai and Oba) uses a static permittivity of 9.8.", "Aligned by the mean electrostatic potential, HSE06's valence-band top lies 0.50 eV below r²SCAN's, and its conduction-band bottom 0.01 eV above r²SCAN's, whose gap is 1.72 eV with the supercell's settings. Unless it is said below, a deep level stays put while those edges move, so its depth changes by that edge's shift.", "With r²SCAN, VASP also relaxed the states that are stable or nearly so in a larger supercell, of 144 atoms whose images lie 12.7 Å apart, and corrected them likewise. That changed their energies by −0.17 eV at +3, −0.06 eV at +2, +0.05 eV at +1 and −0.06 eV at 0. The results include those changes, while the structures, the relaxation that follows a capture and any other state's energy are the first cell's. Counting from the valence-band top, the first cell alone gave (+3/+2) at 0.92 eV; (+2/+1) at 1.33 eV; (+1/0) at 1.94 eV. A still larger cell might move (+3/+2), (+2/+1) and (+1/0) by up to as much again, either way.", "No negative state was found to be stable in the gap (though the crossing (0/−1) lies only 0.42 eV inside the conduction band).", "At a charge of 0, with three unpaired electrons and 31% of the atoms' spin on one Cu, it has 4 Si at 2.11 Å, where C had 4 Si at 1.89 Å. At a charge of +1, it has 4 Si at 2.10 to 2.20 Å, where C had 4 Si at 1.89 Å. At a charge of +2, with one unpaired electron and 60% of the atoms' spin on one Cu and two Si, it has 4 Si at 2.15 to 2.24 Å, where C had 4 Si at 1.89 Å. At a charge of +3, it has 3 C at 2.13 Å and 3 Si at 2.19 Å, where C had 4 Si at 1.89 Å (of which 1 Si is now 3.43 Å away), and lies 1.4 Å off the site.", "At a charge of +3 the defect can capture an electron from the conduction-band bottom, which frees 1.20 eV. The atoms then move, by 10.1 amu^½ Å in mass-weighted distance, and give 0.74 eV to phonons, so the emission peaks at 0.46 eV. Of that relaxation, 0.12 eV is the correction for the cell's size, mostly for the ions' polarisation beyond it. The motion and its forces are only those within the cell. By the forces that set off that motion, the phonons' mean energy is 28 meV, and so the Huang–Rhys factor is 26. That makes the band 0.34 eV wide at half its height in the cold, and 0.48 eV at 300 K. The two states' parabolas cross 0.07 eV up, which is the classical barrier to capture without light. Any error in HSE06's gap passes into these energies. Stiff modes rule the phonons' mean energy, and far softer ones the atoms' motion, so that Huang–Rhys factor can't be trusted. This isn't the light of a transition within Cu's own d or f shells, which wasn't calculated. By these energies so much of what the capture frees goes to phonons that it would hardly give light, so its peak and width are only for information. In our tests in GaN, this method's emission peaks were 0.15 to 0.9 eV too low.", "Where Cu has a partly filled d or f shell, its levels are less sure, since r²SCAN misplaces such a shell. The spin isn't settled, since in the first supercell, with two unpaired electrons the charge of +1 lies only about 0.03 eV higher than with none; and with one unpaired electron the charge of 0 lies only about 0.01 eV higher than with three. Not every starting structure settled in the search for a distortion that traps an electron at a charge of +1, so a lower state at a charge of 0 may have been missed.", "These further numbers aren't settled. At a charge of 0 the search for a trapped electron found one that is bound by 0.59 eV, but its level reached the gap's other edge, where this method can't follow it. The distortion that traps the electron costs 0.39 eV, so that its light would peak at 1.26 eV.", "With the Fermi level at the valence-band top, the formation energy is 11.91 eV at a charge of −2 and 15.70 eV at −3. By these runs those charges are never stable, and in a larger cell the defect may not keep them.", "The size correction reaches 2.0 eV in the first supercell, so the energy at a charge of +3 is less sure. No charge more positive than +3 was calculated, though it may reach one, so a level may be missing, and the formation energy too high. Each charge's spin was chosen at a k-point that splits degenerate levels, and in PBEsol unless another came close there, so a higher one may be the true one. Only the nearest neighbours are listed, so longer bonds may be left out.", "The functionals r²SCAN and HSE06 agree that this defect can turn positive (a donor level), and that it is stable at a charge of +3, +2, +1 and 0. A level counts here however deep it is, and needn't dope the crystal. Further charges may be stable in each. Of the levels that can be compared, (+3/+2) differs most: r²SCAN and HSE06 put it 46% and 52% of the way up their gaps, and differ by 6% of the gap. These results aren't independent: the hybrid starts from r²SCAN's structures and spins and tries no other charge, and r²SCAN takes HSE06's band edges. The defect wasn't calculated in DD-RSH-CAM.", "Across a series of dopants on C's site in this crystal, r²SCAN, HSE06 and DD-RSH-CAM only partly agree on the trend of the levels that all three give as values. Among 7 dopants, 14 pairs of those levels have the same charges and lie at least 5% of the gap apart in some functional, and all three put 10 of these pairs in the same order. That leaves out any level that one of them doesn't settle, on which they may agree less. On whether a dopant can turn positive, negative, both or neither anywhere in the gap, they agree for 7 of the 7 whose stable charges all three give."]}, "run_times": {"this_property": ["Our DFT code, r²SCAN single point (2 atoms, 432 k-points): 3 s on 4 vCPUs (AMD EPYC).", "Our DFT code, HSE06 single point with band energies (2 atoms, 432 k-points, bands at 1 k-point): 4 s on 16 vCPUs (AMD EPYC).", "Our DFT code, r²SCAN single point with band energies (2 atoms, 10×10×10 k-mesh, bands at 4 k-points): 3 s on 4 vCPUs (AMD EPYC).", "Our DFT code, r²SCAN DFPT Γ-point phonons, permittivity and Born charges with their ground state (2 atoms, 432 k-points, further k-points of its own for the field's response): 5 s on 4 vCPUs (AMD EPYC).", "pydefect, finite-size charge corrections, 44 runs: 1 to 3 s each on 4 vCPUs (AMD EPYC), summing to 91 s.", "Its runs, timed or not, include those on the perfect crystal, and any on an element, but not those behind its hull of competing phases."]}}